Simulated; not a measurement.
{"material": "amorphous Si₅₆Al₂₂B₂₂ oxynitride with 22% N", "nominal_atomic_percent": {"Al": 8.45, "B": 8.45, "N": 13.55, "O": 48.04, "Si": 21.51}, "how_its_cells_were_made": "The learned potential PET-MAD-S 1.6 cooled 6 melts of about 101 atoms (starting temperature 4100 to 4400 K) at 110 to 120 K/ps, with its pressure corrected to DFT's, to 45% of their starting temperature, and then to 300 K in a few ps. VASP, in r²SCAN+rVV10 without spin, then relaxed each glass's atoms and volume at 0 K. Springs kept the hot anions from pairing. So fast a quench leaves more disorder than a real glass has, and the composition may really crystallise or unmix.", "caution": "Some of these results are doubtful; see the notes after them.", "cells": 6, "density": {"method": "The volume that VASP's r²SCAN+rVV10 gave after the learned potential's quench.", "known_error": "It was 4% from the measured density (root mean square) in 45 oxide glasses and dense films.", "g_per_cm3": 2.42}, "thermal_conductivity": {"method": "Calculated by the harmonic theory of Allen and Feldman, in r²SCAN+rVV10 without spin, by our plane-wave PAW DFT code. That relaxed each cell's atoms again at its volume, to 0.003 eV/Å, and found its force constants by perturbation theory, at 500 eV and Γ. They were interpolated to 4×4×4 wavevectors, with the long-ranged forces of the Born charges. A mode's diffusivity sums its couplings to the others by the heat flux, and we gave that sum's delta function a Gaussian's standard deviation of 1.6 to 1.7 meV, which is four spacings of the lower half of the modes. The modes have Bose–Einstein statistics, and the structure is frozen at every temperature. Anharmonicity, the long free paths of sound waves, any electrons' heat and a film's interfaces are left out.", "known_error": "It usually reads low, and it failed its check on films. For about 55 bulk oxide glasses at room temperature, it gave a median 0.8 of the measured value, and 0.65 to 1.1 for eight in ten. About a quarter of those were measured as diffusivities, which we multiplied by our own heat capacities. For 19 oxide and nitride films the median was 0.8 too, but that range was 0.5 to 1.6, and it predicted the changes between one laboratory's films no better than assuming none. In–Zn and In–Ga–Zn oxides read 0.45 to 0.75, and no oxide of Hf or Zr could be checked. Other temperatures are nearly unchecked, and the cold values can be much lower still, as Si₃N₄'s was at 100 K.", "numerical_tests": "In tests on three to fourteen oxide cells each, other k-points, a higher cutoff or HSE06 moved the value at 300 K by under 2%. Twice the atoms moved Al₂O₃'s by 2%, and SiO₂'s by −1 ± 8%. VASP's force constants, with our own sum, agreed within 3% in two cells.", "at_300_k_w_per_m_k": 0.942, "its_standard_error_over_the_cells": 0.02, "by_cell_at_300_k_w_per_m_k": {"1": 0.949, "2": 0.928, "3": 0.844, "4": 0.931, "5": 1.01, "6": 0.991}, "thermal_diffusivity_at_300_k_mm2_per_s": 0.51, "by_temperature_w_per_m_k": {"100 K": 0.426, "150 K": 0.62, "200 K": 0.76, "250 K": 0.864, "300 K": 0.942, "400 K": 1.05, "500 K": 1.12, "600 K": 1.16}}, "minimum_thermal_conductivity": {"method": "Cahill and Pohl's formula, for comparison, with the speeds of sound from Voigt's averages of VASP's r²SCAN+rVV10 elastic constants. For those a learned potential proposed how the ions follow a strain.", "known_error": "For about 75 oxides and nitrides, the value at 300 K was a median 1.0 times the measured one, and 0.7 to 1.6 for eight in ten. Such cells' Young's moduli average about a fifth under the measured ones, so the speeds are probably a tenth low.", "longitudinal_and_transverse_speeds_km_per_s": [6.87, 3.94], "at_300_k_w_per_m_k": 1.2, "at_high_temperature_w_per_m_k": 1.5}, "thermodynamics": {"method": "Our harmonic sums over the same r²SCAN+rVV10 modes of our DFT code, at constant volume.", "known_error": "They weren't checked against measurements. They leave out anharmonicity, expansion, the glass transition and the configurational entropy.", "heat_capacity_j_per_g_k": {"100 K": 0.249, "150 K": 0.407, "200 K": 0.545, "250 K": 0.663, "300 K": 0.763, "400 K": 0.916, "500 K": 1.02, "600 K": 1.09}, "vibrational_entropy_at_300_k_j_per_k_and_mole_of_atoms": 12.8, "zero_point_energy_mev_per_atom": 109.0}, "vibrations": {"method": "Our sums over the same harmonic r²SCAN+rVV10 modes and Allen–Feldman diffusivities of our DFT code, with the cells pooled. A participation ratio is 1 where all atoms share a mode's energy equally.", "known_error": "They weren't checked against measurements. In four cells of various glasses, VASP's wavenumbers agreed within about 5 cm⁻¹ (root mean square). So small a cell describes the lowest band poorly, and overstates a localised mode's participation ratio.", "columns": ["per cent of the modes", "their mean diffusivity in mm²/s", "per cent of the conductivity at 300 K", "their mean participation ratio at Γ", "per cent of the infrared intensity at Γ, by the Born charges of every cell"], "by_wavenumber_per_cm": {"0 to 100": [4.3, 0.973, 14.0, 0.38, 0.1], "100 to 200": [10.8, 0.717, 25.3, 0.46, 0.4], "200 to 300": [11.7, 0.608, 21.5, 0.45, 1.2], "300 to 400": [12.1, 0.496, 16.3, 0.45, 3.7], "400 to 500": [10.9, 0.369, 9.5, 0.44, 7.0], "500 to 600": [7.3, 0.321, 4.6, 0.39, 4.6], "600 to 700": [7.7, 0.29, 3.6, 0.31, 5.9], "700 to 800": [7.2, 0.255, 2.4, 0.3, 7.1], "800 to 900": [5.7, 0.159, 0.9, 0.19, 9.2], "900 to 1000": [5.0, 0.126, 0.5, 0.14, 13.6], "1000 to 1100": [6.8, 0.203, 0.8, 0.18, 19.2], "1100 to 1200": [4.9, 0.207, 0.4, 0.14, 9.1], "1200 to 1300": [2.2, 0.136, 0.1, 0.06, 5.0], "1300 to 1400": [1.7, 0.156, 0.1, 0.05, 6.7], "1400 to 1500": [1.1, 0.119, 0.0, 0.04, 3.7], "1500 to 1600": [0.2, 0.096, 0.0, 0.03, 0.9], "1600 to 1700": [0.1, 0.002, 0.0, 0.03, 0.0], "1800 to 1900": [0.1, 0.016, 0.0, 0.02, 0.4], "1900 to 2000": [0.2, 0.038, 0.0, 0.03, 1.2], "2000 to 2100": [0.1, 0.243, 0.0, 0.03, 1.0]}}, "dielectric_response": {"method": "Perturbation theory in r²SCAN+rVV10 by our DFT code, on a shifted 2×2×2 mesh, with the ions' part from the harmonic modes at Γ. One soft mode can dominate that part in a cell, so these are medians over every cell.", "known_error": "These weren't themselves checked against measurements. In 356 oxide cells both constants were a median 2% above those of a method in VASP, whose static constant erred by about 25% against measured oxides. That one was 1.6 to 1.8 times too high for five of nine films with much La or Zr, and only 0.4 to 0.6 of the four highest measured constants, those of Nb₂O₅, SrTa₂O₆, LaLuO₃ and a bismuth borate.", "electronic_dielectric_constant": 2.58, "static_dielectric_constant": 5.05, "mean_born_charges_e": {"Al": 2.69, "B": 2.1, "N": -1.99, "O": -1.72, "Si": 3.21}}, "notes_on_the_results": {"caution": ["In these cells, as last relaxed in r²SCAN+rVV10 by our DFT code, boron has only two neighbours within 2 Å at 7 of 51 sites. The learned potential's fast quench often leaves such atoms, which a real glass needn't have. In r²SCAN+rVV10, cells with them typically have a harmonic mode at 1,800 to 2,100 cm⁻¹, which cells without them lack."]}, "run_times": ["r²SCAN+rVV10 relaxation, perturbation theory with a field and Allen–Feldman sums in our DFT code, 6 runs (99 to 104 atoms): 369 to 417 s each on 16 vCPUs (AMD EPYC)."]}